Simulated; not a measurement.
{"material": "amorphous Ge₃₆Se₃₅Te₂₉", "family": "selector and phase-change alloys", "design": {"base": "Ge", "second": "Te", "second_percent": 29, "third": "Se", "third_percent": 35, "fourth": null, "fourth_percent": 0}, "nominal_atomic_percent": {"Ge": 36.0, "Se": 35.0, "Te": 29.0}, "method": "One cell of this glass, which learned potentials quenched from the melt and DFT then relaxed. One cell's values scatter about the glass's. The melts were cooled under a load, which was chosen to bring six trial glasses near their measured densities. So fast a quench leaves more disorder than a real glass has, and the composition may really crystallise or unmix. VASP then calculated the cells in r²SCAN+rVV10 at one k-point, without spin. A cell counts as relaxed if no force is over 0.15 eV/Å. A learned potential proposes how the ions follow a strain or a field, and directions in which it slides are pinned. That can leave one cell's modulus a fifth too high. The moduli are Voigt's averages, an upper bound. Neighbours are counted within 0.4 Å of the sum of their covalent radii but not across four-membered rings, and their means are over the atoms. The mean bond length averages each kind of bond's median. The formation energy is from the elements' crystals and molecules, whose runs had their own cutoff and k-meshes, with no correction. The electrons' responses are plain r²SCAN's. The spectrum is of independent electrons on a finer mesh, with the empty bands raised by HSE06's shift. Tauc's line is fitted where α is 100,000 to 400,000 per cm. The index is at 1550 nm, from that spectrum alone. The index leaves out the defects' absorption, below the Tauc gap or under 0.25 eV in r²SCAN. A nearly gapless cell's index can be a fifth from the others'.", "check_against_measurements": {"summary": "Against measurements on chalcogenide films and glasses, this method's mean error, and its root-mean-square error in a change, were: density 3% low and 4% (32 cases, and 1 with no value); Young's modulus 14% low and 20% (32 cases); index 7% high and 11% (18 cases); dielectric constant κ 4% high and 24% (8 cases, and 2 with no value); Tauc gap 22% low and 29% (27 cases). Over amorphous materials of all sorts, they were 1% high and 2% for 50 bond lengths, and 1% high and 13% for 53 coordination numbers. Between like materials the Tauc gap did no better than predicting no change. There were too few cases to judge dielectric constant κ. No formation energy or thermal conductivity was compared.", "properties": {"density": {"bar": "met", "least_change_taken_as_resolved": "10%"}, "Young's modulus": {"bar": "missed, with an error in a change of 20%, against a bar of 13% and 44% for predicting no change", "least_change_taken_as_resolved": "22%"}, "refractive index": {"bar": "missed, with an error in a change of 11%, against a bar of 3.5% and 22% for predicting no change", "least_change_taken_as_resolved": "13%"}, "mean bond length": {"bar": "missed, with an error in a change of 2.7% among films, against a bar of 2% and 22% for predicting no change", "least_change_taken_as_resolved": "4%"}, "mean coordination number": {"bar": "missed, with an error in a change of 13% (15% among films), against a bar of 10% and 69% for predicting no change", "least_change_taken_as_resolved": "17%"}}, "failed": {"Tauc gap, between like materials": "an error in a change of 29%, against a bar of 9% and 24% for predicting no change"}}, "atoms_in_the_cell": {"Ge": 36, "Se": 35, "Te": 29}, "density_g_per_cm3": 4.937, "youngs_modulus_gpa": 21.516, "mean_coordination": 2.72, "mean_bond_length_angstrom": 2.508, "formation_energy_ev_per_atom": -0.086, "static_dielectric_constant": 18.331, "refractive_index": 3.518, "tauc_gap_ev": 0.819, "bulk_modulus_gpa": 18.424, "shear_modulus_gpa": 8.241, "electronic_dielectric_constant": 10.674, "hse06_gap_between_levels_at_gamma_ev": 0.762, "failures": [], "structure_from_the_learned_potential": {"cubic_cell_side_angstrom": 14.514, "positions_angstrom": {"Ge": [[12.422, 0.431, 9.687], [10.215, 2.178, 2.187], [3.649, 6.87, 2.267], [4.948, 11.076, 12.366], [4.003, 2.432, 11.371], [1.593, 2.199, 3.649], [8.075, 0.909, 3.019], [2.27, 13.465, 5.888], [7.482, 11.174, 12.422], [3.002, 12.89, 10.297], [8.634, 13.132, 0.643], [14.324, 13.383, 3.29], [9.438, 9.632, 4.212], [4.717, 1.309, 4.779], [14.022, 10.048, 12.628], [11.26, 11.201, 10.352], [7.919, 5.64, 7.675], [0.316, 6.492, 3.555], [3.204, 9.355, 13.411], [10.516, 4.323, 12.74], [5.46, 5.988, 13.266], [10.512, 6.608, 2.334], [5.179, 7.955, 8.275], [0.625, 10.024, 1.51], [8.136, 4.273, 0.47], [5.939, 8.025, 4.612], [12.107, 8.933, 9.725], [0.312, 2.224, 11.873], [8.639, 10.703, 1.211], [2.165, 12.87, 14.271], [10.906, 14.053, 4.015], [2.844, 9.679, 6.57], [8.679, 8.346, 9.825], [2.846, 4.2, 4.512], [12.398, 3.461, 1.624], [9.256, 2.707, 8.047]], "Se": [[9.086, 4.21, 6.187], [8.652, 13.561, 4.433], [8.835, 6.046, 13.671], [6.771, 14.439, 1.297], [9.406, 7.293, 4.481], [9.311, 2.422, 14.088], [12.008, 12.764, 8.752], [13.915, 12.015, 1.233], [3.62, 8.594, 3.875], [3.933, 3.021, 6.259], [8.338, 9.414, 13.773], [5.634, 5.968, 7.014], [11.328, 1.798, 4.443], [14.409, 8.488, 14.375], [4.669, 13.793, 5.999], [8.98, 4.486, 2.692], [8.971, 7.79, 7.553], [1.859, 12.248, 3.894], [11.313, 1.014, 11.694], [1.479, 11.379, 12.308], [4.765, 5.046, 3.296], [2.38, 1.988, 13.05], [2.861, 8.099, 8.514], [4.73, 11.186, 10.007], [14.211, 8.625, 10.74], [6.78, 2.353, 4.361], [2.946, 10.706, 1.034], [4.377, 13.279, 13.07], [1.527, 5.959, 1.578], [1.523, 5.869, 5.537], [3.49, 1.063, 2.758], [12.45, 4.895, 14.285], [10.579, 7.584, 11.009], [8.712, 13.225, 12.791], [5.049, 7.714, 0.525]], "Te": [[8.115, 0.36, 7.645], [12.424, 12.339, 5.155], [11.033, 14.026, 1.336], [10.956, 10.101, 2.157], [2.923, 6.135, 12.355], [11.829, 2.231, 7.932], [5.527, 3.659, 0.377], [6.326, 7.671, 10.666], [12.734, 8.267, 7.285], [3.565, 4.665, 10.137], [0.663, 1.017, 5.813], [12.57, 5.09, 3.75], [8.097, 4.221, 9.845], [14.508, 1.826, 1.598], [14.445, 9.055, 3.859], [13.234, 0.811, 13.39], [8.61, 11.019, 9.919], [0.417, 4.884, 8.815], [13.989, 4.651, 11.408], [12.458, 5.577, 7.744], [1.663, 11.941, 7.893], [7.06, 10.397, 3.296], [5.692, 9.978, 6.677], [6.814, 0.104, 10.008], [0.505, 0.671, 9.807], [10.109, 10.986, 6.341], [6.309, 2.243, 12.564], [11.859, 11.502, 12.839], [4.228, 0.857, 9.243]]}}, "structure_relaxed_by_dft": {"cubic_cell_side_angstrom": 14.508, "positions_angstrom": {"Ge": [[12.384, 0.407, 9.64], [10.275, 2.076, 2.254], [3.718, 6.908, 2.263], [4.948, 11.034, 12.366], [3.997, 2.458, 11.402], [1.636, 2.237, 3.53], [8.225, 0.781, 3.218], [2.314, 13.435, 5.874], [7.456, 11.112, 12.392], [2.929, 12.957, 10.377], [8.59, 13.075, 0.676], [0.126, 13.455, 3.201], [9.413, 9.65, 4.297], [4.739, 1.29, 4.796], [13.991, 10.016, 12.58], [11.22, 11.238, 10.29], [7.86, 5.662, 7.68], [0.351, 6.482, 3.456], [3.279, 9.272, 13.417], [10.432, 4.287, 12.728], [5.479, 5.953, 13.258], [10.495, 6.619, 2.297], [5.092, 7.95, 8.276], [0.591, 9.963, 1.427], [8.141, 4.249, 0.538], [5.932, 8.104, 4.628], [12.017, 8.983, 9.671], [0.255, 2.298, 11.832], [8.62, 10.655, 1.241], [2.124, 12.766, 14.274], [11.167, 13.878, 4.068], [2.614, 9.65, 6.641], [8.59, 8.371, 9.793], [2.879, 4.191, 4.443], [12.376, 3.468, 1.558], [9.257, 2.724, 8.083]], "Se": [[9.125, 4.262, 6.236], [8.937, 13.404, 4.679], [8.769, 6.026, 13.698], [6.804, 14.368, 1.532], [9.285, 7.291, 4.379], [9.337, 2.393, 14.151], [12.015, 12.753, 8.631], [13.952, 11.951, 1.132], [3.61, 8.601, 3.89], [3.865, 2.99, 6.24], [8.292, 9.37, 13.794], [5.572, 5.964, 6.995], [11.519, 1.675, 4.415], [14.319, 8.41, 14.3], [4.693, 13.821, 6.105], [9.018, 4.484, 2.743], [8.776, 7.875, 7.5], [2.083, 12.08, 3.976], [11.295, 0.953, 11.671], [1.51, 11.25, 12.278], [4.832, 5.064, 3.311], [2.334, 2.005, 13.034], [2.784, 8.021, 8.563], [4.659, 11.256, 10.003], [14.14, 8.639, 10.651], [6.864, 2.255, 4.519], [2.937, 10.624, 1.054], [4.4, 13.205, 13.184], [1.609, 6.009, 1.484], [1.52, 5.836, 5.46], [3.533, 1.015, 2.75], [12.342, 4.969, 14.258], [10.512, 7.579, 10.927], [8.544, 13.229, 12.821], [5.167, 7.718, 0.552]], "Te": [[8.2, 0.306, 7.801], [12.917, 12.271, 4.976], [11.011, 13.979, 1.34], [10.948, 10.164, 2.236], [2.94, 6.248, 12.351], [11.827, 2.329, 8.002], [5.504, 3.647, 0.442], [6.262, 7.706, 10.691], [12.573, 8.391, 7.195], [3.575, 4.667, 10.153], [0.656, 0.989, 5.64], [12.595, 5.088, 3.687], [8.008, 4.223, 9.84], [0.205, 2.225, 1.342], [14.438, 9.025, 3.796], [13.216, 0.814, 13.367], [8.558, 11.042, 9.883], [0.377, 4.964, 8.76], [13.981, 4.75, 11.35], [12.425, 5.691, 7.658], [1.634, 12.029, 7.954], [7.048, 10.492, 3.349], [5.471, 9.997, 6.684], [6.764, 0.097, 10.078], [0.449, 0.778, 9.724], [9.882, 10.99, 6.401], [6.283, 2.202, 12.631], [11.877, 11.529, 12.778], [4.209, 0.92, 9.263]]}}, "run_times": ["melt and quench on a learned NEP in LAMMPS, and an anneal on PET-MAD-S 1.6, 6 runs (100 atoms): 659 to 703 s each on 4 vCPUs (Intel Xeon).", "r²SCAN+rVV10 relaxation in VASP, 6 runs (100 atoms): 804 to 2,987 s each on 16 vCPUs (AMD EPYC, Intel Xeon).", "r²SCAN response to a field in VASP, 4 runs (100 atoms): 1,611 to 4,691 s each on 16 vCPUs (AMD EPYC, Intel Xeon).", "r²SCAN+rVV10 force constants in VASP, 4 runs (100 atoms): 386 to 636 s each on 16 vCPUs (AMD EPYC, Intel Xeon).", "r²SCAN+rVV10 elastic constants in VASP, 6 runs (100 atoms): 701 to 976 s each on 16 vCPUs (AMD EPYC, Intel Xeon).", "HSE06 levels in VASP, 4 runs (100 atoms): 184 to 280 s each on 16 vCPUs (AMD EPYC, Intel Xeon).", "r²SCAN optical spectrum in VASP, 4 runs (100 atoms): 432 to 560 s each on 16 vCPUs (AMD EPYC, Intel Xeon)."]}